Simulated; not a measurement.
{"step": "HCl* → Cl* + H*", "covered_by": "Cl*, 14 in the cell, or 9.6 a nm²", "face": "θ-CuAl₂(001)", "about": "Part of a network of reactions for the thermal atomic layer deposition of CuAl2 on itself. The slab was cut from the crystal at rev-vdW-DF2's lattice (a = 6.044, c = 4.870 Å), and is 7.1 Å thick, with its lowest 55% of atoms held and Al outermost. In rev-vdW-DF2 it had the lowest surface energy of 29 endings of 9 low-index faces that aren't polar, each in its smallest cell, at chemical potentials midway between those of the film's equilibria with its two neighbouring solids. In rev-vdW-DF2's tests of this slab with Cl, CO and an adatom, a finer k-mesh than the energies' moved an energy of adsorption by up to 0.07 eV (5.8%), a wider cell (where the site was the same) by 0.02 eV (1.8%), and more held layers by 0.10 eV (8.0%), where the percentages are of those energies' mean size. The film is taken to be this form of the crystal, though it may grow in another, or be amorphous.", "method": "Plane-wave PAW DFT in our DFT code. rev-vdW-DF2 made the structures and vibrations, from starts that learned potentials proposed, and r²SCAN+rVV10, optB88-vdW and RPBE are single points on those structures. optB88-vdW is close kin to rev-vdW-DF2, so their agreement shows little. RPBE has no dispersion, so it binds large fragments too weakly, to the slab and to each other. A star marks what is adsorbed. Energies are electronic, with no zero-point energy unless they say so. PET-MAD ran with D3 dispersion. The slab is Al64Cu24, with its lowest 48 atoms held, in a cell of 1.46 nm² by 25 Å, with a dipole correction. Its k-mesh is 3×3 for structures and 3×3 for energies, which are extrapolated from a Gaussian smearing of 0.2 eV. Each energy had a search for lower electronic states. rev-vdW-DF2's also tested for a magnet, and the other methods have spin only where it found one. In a bond or a structure the slab's atoms are marked (s) and the layer's (l), and z is from the slab's highest atom under the layer alone. Atoms count as bonded within 1.22 times the sum of their covalent radii plus 0.1 Å, and hollows of different stacking aren't told apart. Wavenumbers are with the slab held still, so by the reduced mass the stretch of a bond to one of its atoms is too low, by up to about half where that atom is much the lighter. The layer is held still too, so the stretch of a heavy atom's bond to one of its light atoms can be several times too low. The layer's copies are spectators, and whatever the equation names is added to them. Every structure has that same count, which stay whole on the slab but are arranged anew, and its energy is taken against the layer alone, as its own search arranged it, which needn't be the lowest way. What is added can squeeze the spectators into the rest of a small cell, which can cost more than on a wide face at this coverage. Only a metal atom that is added, bare or in a complex, may bond to spectators, and not if one of its ligands is their like. Any other bond to one counts as another species, and so as another step. Whether such a layer would form, or last at a process's temperature, isn't tested here. Each reactant and product is at its lowest found, in a cell of its own with the whole layer.", "the_layer_alone_in_rev-vdW-DF2": {"copies_by_their_bonds": {"Cl to 2 Al": 8, "Cl to 1 Al": 5, "Cl to 3 Al": 1}, "it_rebuilds_the_face": "It moves atoms of the slab by up to about 1.7 Å."}, "search": "The learned potential PET-MAD began 18 scans and 40 guesses with the bonds half made, tried tops in 112 further arrangements of the spectators, and refined the lowest. DFT tried 2 of its lowest paths, and a lower one may exist. Moves between sites, of the spectators too, are taken to be faster than the step.", "known_errors": ["Against 15 barriers of small molecules on Ru, Rh, Ir and NiAl, derived from measurements (three are those of functionals that match molecular beams, one of them RPBE), the mean absolute error was 0.41 eV (46% of the mean size) in rev-vdW-DF2, 0.50 (55%) in r²SCAN+rVV10, 0.35 (39%) in optB88-vdW and 0.16 (18%) in RPBE. On average rev-vdW-DF2 put the 7 from the gas 0.56 eV (77%) too low, the 5 splittings on the surface 0.29 eV (31%) too low and the 3 recombinations 0.28 eV (22%) too high. In rev-vdW-DF2, 29 differences between them of over 0.2 eV (0.87 on average) were 58% off, and 86% had the right sign. So rev-vdW-DF2 missed our pass mark (0.2 eV and 25%, with differences under 50% off and 85% right in sign). RPBE met it. Trends between faces are barely tested. No measured case had a halogen, a precursor or a large ligand, or was on Mo or a silicide.", "That check is of clean faces. Among spectators only two values were checked, water's binding among O on Ru and CO's barrier to burning among O on Rh (with 0.44 of a layer, against the measured 0.5), and the mean absolute error was 0.18 eV (20% of the mean size) in rev-vdW-DF2, 0.33 (37%) in r²SCAN+rVV10, 0.18 (21%) in optB88-vdW and 0.27 (30%) in RPBE. These are too few for a pass.", "A lower arrangement may exist. A fragment that is no step's reactant has seldom had such a start.", "Of 161 random states and tops on covered faces, a search twice as long from another seed found one lower by over 0.1 eV for 29 (18%), by 1.12 eV at most, and only a higher one for 25. It found one for 1 of the 2 that had none.", "In 14 random cases with no spin in the narrower cells, VASP's r²SCAN+rVV10 gave the saddles' heights over their two ends within 0.008 eV of this program's on average (1.0% of their mean size), and 0.04 eV at worst."], "outcome": "The top is a saddle that was converged on DFT's forces, with a negative curvature along its mode. DFT relaxations from its two sides gave the structures before and after it. Those could stop at 0.05 eV/Å, so either may be a shelf and no true minimum.", "top_above_the_reactants_eV": {"covered": {"rev-vdW-DF2": 0.63, "r²SCAN+rVV10": 0.6, "optB88-vdW": 0.61, "RPBE": 0.89, "range": "0.29 eV, 42% of their mean size (0.03 eV without RPBE)"}}, "top_above_the_free_molecule_eV": {"covered": {"rev-vdW-DF2": 0.26, "r²SCAN+rVV10": 0.15, "optB88-vdW": 0.12, "RPBE": 0.96, "range": "0.84 eV, 226% of their mean size (0.14 eV without RPBE)", "signs": "agree"}, "clean": {"rev-vdW-DF2": -0.17, "r²SCAN+rVV10": -0.18, "optB88-vdW": -0.18, "RPBE": 0.1}}, "top_above_the_products_eV": {"covered": {"rev-vdW-DF2": 1.61, "r²SCAN+rVV10": 1.62, "optB88-vdW": 1.75, "RPBE": 1.55, "range": "0.20 eV, 12% of their mean size (0.14 eV without RPBE)"}, "clean": {"rev-vdW-DF2": 1.54, "r²SCAN+rVV10": 1.53, "optB88-vdW": 1.69, "RPBE": 1.51}}, "reaction_energy_eV": {"covered": {"rev-vdW-DF2": -0.98, "r²SCAN+rVV10": -1.01, "optB88-vdW": -1.15, "RPBE": -0.66, "range": "0.49 eV, 52% of their mean size (0.17 eV without RPBE)", "signs": "agree"}}, "rise_of_the_top_from_the_clean_face_eV": {"rev-vdW-DF2": 0.43, "r²SCAN+rVV10": 0.33, "optB88-vdW": 0.31, "RPBE": 0.86, "range": "0.55 eV, 114% of their mean size (0.12 eV without RPBE)", "signs": "agree"}, "rates": {"about": "By transition-state theory, at kT/h over the highest in free energy of the top and the two sides, with no tunnelling, diffusion or count of equivalent paths. Where two fragments meet, a constant is per site, and is to be multiplied by both coverages. The adsorbate's atoms vibrate harmonically on a rigid slab, with imaginary modes and those under 50 cm⁻¹ raised to that, which understates the entropy of what is loosely bound. They leave out the layer's own vibrations and the entropy of its arrangements.", "°C": [200, 300, 400], "forward": {"rev-vdW-DF2_zero_point_change_to_the_top_eV": -0.09, "rev-vdW-DF2_prefactor_over_the_top_at_300_°C_per_s": "7.0e+11", "log10_rate_constant_per_s": {"rev-vdW-DF2": [6.1, 7.1, 7.8], "r²SCAN+rVV10": [6.3, 7.3, 8.0], "optB88-vdW": [6.3, 7.3, 8.0], "RPBE": [3.3, 4.8, 5.8], "range": [3.0, 2.5, 2.2], "range_without_RPBE": [0.2, 0.2, 0.2]}}, "backward": {"rev-vdW-DF2_zero_point_change_to_the_top_eV": -0.08, "rev-vdW-DF2_prefactor_over_the_top_at_300_°C_per_s": "1.3e+13", "log10_rate_constant_per_s": {"rev-vdW-DF2": [-3.3, -0.3, 1.7], "r²SCAN+rVV10": [-3.3, -0.4, 1.7], "optB88-vdW": [-4.8, -1.6, 0.7], "RPBE": [-2.6, 0.2, 2.2], "range": [2.2, 1.8, 1.5], "range_without_RPBE": [1.5, 1.3, 1.0]}}, "from_the_gas": {"about": "Of an ideal gas that is trapped at every collision, and then either leaves or takes this step, on 15 sites a nm². It assumes a free way to where the path begins, which may be a ready hole in the layer, so the real chance may be orders of magnitude lower.", "collisions_per_site_and_s_at_10_Pa": [13000.0, 12000.0, 11000.0], "log10_chance_per_collision_if_the_way_in_is_free": {"rev-vdW-DF2": [-5.0, -4.5, -4.1], "r²SCAN+rVV10": [-3.8, -3.5, -3.3], "optB88-vdW": [-3.5, -3.3, -3.1], "RPBE": [-12.5, -10.7, -9.4], "range": [9.0, 7.4, 6.3], "range_without_RPBE": [1.5, 1.2, 1.0]}}}, "in_rev-vdW-DF2": {"apart": {"HCl*": "it lies clear of the slab", "Cl*": "Cl to 1 Al", "H*": "H to 3 Al"}, "along_the_path": {"before": {"eV_against_the_top_on_the_structures_mesh": -0.47, "parting_Cl1–H2_Å": 1.42, "bonded": "Cl to 1 Al"}, "top": {"eV_against_the_top_on_the_structures_mesh": 0.0, "parting_Cl1–H2_Å": 1.46, "bonded": "Cl to 1 Al"}, "after": {"eV_against_the_top_on_the_structures_mesh": -1.24, "parting_Cl1–H2_Å": 2.69, "bonded": "Cl to 1 Al; H to 2 Al"}}, "at_the_top": {"bonds_to_the_slab_Å": {"Cl1–Al(s)": [2.38]}, "own_bonds_Å": {"Cl1–H2": 1.46}, "bader_charge_e": "not given, as its basins were doubtful", "work_function_eV": {"the_layer_alone": 5.3, "with_it": 5.2}, "wavenumbers_cm-1": "515i 106 159 246 474 1149", "to_the_nearest_spectators_Å": ["Cl1–Cl(l) 3.24", "Cl1–Cl(l) 3.35", "Cl1–Cl(l) 3.36"], "structure_Å": "Cl1 0.00 0.00 1.82; H2 -0.21 0.83 0.64; Al(s) 0.90 -1.28 0.02; Cl(l) 2.98 -0.65 0.71; Cl(l) 0.78 -3.19 1.16; Cl(l) -1.03 3.15 1.29"}}, "doubts": ["The barrier to getting through the layer from the gas has no estimate here, and may be what limits this step.", "Some of these results are doubtful; see the notes after them."], "notes_on_the_results": {"doubts": ["HCl*, with the layer, moves an atom of the slab by about 1.95 Å, so it doesn't simply lie on the face as that was cut.", "Cl*, with the layer, moves an atom of the slab by about 1.88 Å, so it doesn't simply lie on the face as that was cut.", "In rev-vdW-DF2 1 of 5 starts of Cl* didn't stay as they were. The lowest of those moved an atom of the surface by 3.2 Å, 0.29 eV below the given state, which may be short-lived.", "H*, with the layer, moves an atom of the slab by about 1.78 Å, so it doesn't simply lie on the face as that was cut.", "The top, with the layer, moves an atom of the slab by about 1.96 Å, so it doesn't simply lie on the face as that was cut."]}, "run_times": ["a search for a fragment's layers with the learned potential PET-MAD (108 atoms): 1,717 s on 16 vCPUs (AMD EPYC).", "anneals by molecular dynamics, and relaxations with a learned potential, and not DFT (102 atoms): 121 s on one shared H100.", "relaxations with a learned potential, and not DFT (102 atoms): 2 s on one shared H100.", "rev-vdW-DF2 relaxation of a slab in our DFT code, 5 runs (102 atoms): 93 to 270 s each on 16 vCPUs (AMD EPYC, Intel Xeon).", "rev-vdW-DF2 single point on a slab in our DFT code, with a search for lower electronic states, 4 runs (102 to 104 atoms): 52 to 921 s each on 16 vCPUs (AMD EPYC, Intel Xeon).", "a search for a fragment's poses with the learned potential PET-MAD (90 atoms): 211 s on 16 vCPUs (AMD EPYC).", "a search for a step's saddles with the learned potential PET-MAD, 2 runs (90 to 104 atoms): 709 to 2,851 s each on 16 vCPUs (AMD EPYC, Intel Xeon).", "a search for a fragment's poses among spectators with the learned potential PET-MAD (104 atoms): 410 s on 16 vCPUs (Intel Xeon).", "rev-vdW-DF2 search for a saddle and its ends in our DFT code, with the learned potential PET-MAD choosing the steps (104 atoms): 1,748 s on 16 vCPUs (Intel Xeon).", "r²SCAN+rVV10 single point on a slab in our DFT code, with a search for lower electronic states, 2 runs (102 to 104 atoms): 150 to 184 s each on 16 vCPUs (AMD EPYC, Intel Xeon).", "optB88-vdW single point on a slab in our DFT code, with a search for lower electronic states, 2 runs (102 to 104 atoms): 50 to 53 s each on 16 vCPUs (AMD EPYC).", "RPBE single point on a slab in our DFT code, with a search for lower electronic states, 2 runs (102 to 104 atoms): 39 to 51 s each on 16 vCPUs (AMD EPYC).", "rev-vdW-DF2 force constants of an adsorbate by finite differences in our DFT code (104 atoms): 350 s on 16 vCPUs (AMD EPYC)."]}